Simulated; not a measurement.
{"formula": "Sc2VCo3", "space_group": "P6_3/mmc", "property": "relaxed structure and formation energy", "method": {"name": "r²SCAN", "program": "dft", "known_error": "On magnetic metals in our tests, it missed measured formation enthalpies by 0.08 eV per atom and volumes by 2% on average. Its competing phases and elements may have used any of our builds. Put on one zero, their energies agreed within 0.13 meV per atom in nine of ten, but about one magnetic run in fifty ended in another state."}, "notes": ["A learned potential took the relaxation's first steps, and DFT finished it. No distortion of lower symmetry was looked for, except any that an order of spins or orbitals brings, so the crystal may be unstable against one.", "The hull is built from a list of measured and predicted phases of these elements, in the same method. Most of those were relaxed by a learned potential and then loosely by DFT, which in a few left the potential's cell as it was.", "In our tests the cohesive energies of 22 transition metals missed by 0.4 eV per atom on average, and a compound carries its elements' errors in proportion.", "The states at the Fermi level are averaged over about 0.1 eV.", "The formation energy is relative to hcp Sc (ferromagnetic in r²SCAN, unlike the real metal; the moments lower that metal by about 40 meV per Sc atom), bcc V and ferromagnetic fcc Co (lower in r²SCAN than its usual form).", "Our list of phases has no other structure of this formula, so none was compared.", "r²SCAN puts the magnetic metals Cr, Fe and Co too low in energy beside many of their compounds, so one that has been made can seem unstable, most of all where that element is among its competing phases. In our tests, the formation energies of CoSb, Co₂P, Zr₂Co, HfCo₂, FeGe, FeSi and Cr₃Si lay about 0.1 to 0.2 eV per atom above measured ones, but those of Pt's alloys with Cr or Fe (CrPt₃, FePt, FePt₃ and Fe₃Pt) lay about as far below."], "caution": "Some of these results are doubtful; see the notes after them.", "structure": {"cell": {"a": 5.041, "c": 7.51}, "sites": [["Sc", "4f", "1/3", "2/3", 0.0608], ["V", "2a", 0, 0, 0], ["Co", "6h", 0.8285, 0.657, 0.25]], "relaxed_in": "r²SCAN", "before_relaxation": {"source": "a calculated one from the Alexandria database", "space_group": "P6_3/mmc", "cell": {"a": 5.071, "c": 7.564}, "sites": [["Sc", "4f", "1/3", "2/3", 0.0612], ["V", "2a", 0, 0, 0], ["Co", "6h", 0.8281, 0.6562, 0.25]]}}, "values": {"formation_energy_eV_per_atom": -0.202, "energy_above_hull_meV_per_atom": 57, "cohesive_energy_eV_per_atom": 4.69, "band_gap_eV": 0.0, "states_at_fermi_level_per_eV_per_atom": 0.8, "unenhanced_sommerfeld_coefficient_mJ_per_K2_per_mol_of_atoms": 1.89, "density_g_per_cm3": 6.38, "volume_Å3_per_atom": 13.77, "magnetic_order": "antiferromagnetic", "kind_of_order_is_decided_in_this_method": false, "net_moment_μB_per_formula_unit": 0.0, "dimensions_of_bonding": 3, "is_polar": false, "nearest_neighbours_Å": {"V–Co": 2.4, "Sc–Co": 2.73}, "neighbours": {"Sc": "9 Co (3 at 2.73 and 6 at 2.89 Å), 4 Sc (1 at 2.84 and 3 at 3.05 Å) and 3 V at 2.95 Å", "V": "6 Co at 2.40 Å and 6 Sc at 2.95 Å [icosahedron]", "Co": "2 V at 2.40 Å, 4 Co (2 at 2.45 and 2 at 2.59 Å) and 6 Sc (2 at 2.73 and 4 at 2.89 Å) [icosahedron]"}, "shortest_distances_of_other_pairs_Å": {"V–V": 3.76}, "lowest_mixture_of_other_formulas": [{"formula": "ScCo", "space_group": "Pm-3m", "share_of_atoms": 0.444, "formation_energy_eV_per_atom": -0.295, "structure_is_from": "the Materials Project"}, {"formula": "ScCo2", "space_group": "Fd-3m", "share_of_atoms": 0.333, "formation_energy_eV_per_atom": -0.275, "structure_is_from": "the Materials Project"}, {"formula": "V3Co", "space_group": "Pm-3n", "share_of_atoms": 0.222, "formation_energy_eV_per_atom": -0.16, "structure_is_from": "the Materials Project"}], "energy_above_that_mixture_meV_per_atom": 57}, "notes_on_the_results": {"notes": ["The relaxed crystal is itself among the listed phases, one from Alexandria.", "The magnetic order is undecided, since the lowest states are too close to rank with confidence. DFT often gives a metal weak moments that the real one lacks, so this one's may not be real."]}, "run_times": {"relaxation_and_ground_state": ["The learned potential PET-OMat, first guess at the structure, which DFT may not use (12 atoms): 9 s on 4 vCPUs (AMD EPYC).", "r²SCAN single point, 6 runs (12 atoms): from 12 s (75 k-points, spin-polarised) to 44 s (384 k-points, spin-polarised, light settings) on 4 vCPUs (AMD EPYC), summing to 2.0 min.", "r²SCAN single point, 14 runs (spin-polarised): from 16 s (12 atoms, 700 k-points) to 2.0 min (24 atoms, 192 k-points, light settings) on 16 vCPUs (AMD EPYC), summing to 9.2 min.", "r²SCAN relaxation, 5 runs (12 atoms, spin-polarised): from 15 s (320 k-points, 7 steps) to 47 s (700 k-points, 5 steps) on 16 vCPUs (AMD EPYC), summing to 2.1 min.", "r²SCAN single point with band energies (12 atoms, 700 k-points, bands at 129 k-points, spin-polarised): 38 s on 16 vCPUs (AMD EPYC).", "Together these used 3.3 vCPU-hours."]}}